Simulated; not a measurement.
{"formula": "VCu4Zn5", "space_group": "P4/mmm", "property": "relaxed structure and formation energy", "method": {"name": "r²SCAN", "program": "dft", "known_error": "On magnetic metals in our tests, it missed measured formation enthalpies by 0.08 eV per atom and volumes by 2% on average. Its competing phases and elements may have used any of our builds. Put on one zero, their energies agreed within 0.13 meV per atom in nine of ten, but about one magnetic run in fifty ended in another state."}, "notes": ["A learned potential took the relaxation's first steps, and DFT finished it. No distortion of lower symmetry was looked for, except any that an order of spins or orbitals brings, so the crystal may be unstable against one.", "In our tests the cohesive energies of 22 transition metals missed by 0.4 eV per atom on average, and a compound carries its elements' errors in proportion.", "The states at the Fermi level are averaged over about 0.1 eV.", "A label such as Cu1 counts that element's sites, in the structure's order.", "The formation energy is relative to bcc V, fcc Cu and hcp Zn.", "Our list of phases has no other structure of this formula, so none was compared."], "caution": "Some of these results are doubtful; see the notes after them.", "values": {"formation_energy_eV_per_atom": -0.108, "energy_above_hull_meV_per_atom": 5, "cohesive_energy_eV_per_atom": 2.87, "band_gap_eV": 0.0, "states_at_fermi_level_per_eV_per_atom": 0.28, "unenhanced_sommerfeld_coefficient_mJ_per_K2_per_mol_of_atoms": 0.65, "density_g_per_cm3": 8.24, "volume_Å3_per_atom": 12.74, "magnetic_order": "antiferromagnetic", "kind_of_order_is_decided_in_this_method": true, "net_moment_μB_per_formula_unit": 0.0, "dimensions_of_bonding": 3, "is_polar": false, "nearest_neighbours_Å": {"Cu–Zn": 2.56, "V–V": 2.68}, "neighbours": {"V": "4 V at 2.68 Å and 8 Zn at 2.73 Å [cuboctahedron]", "Cu1": "8 Zn (4 at 2.56 and 4 at 2.57 Å) and 4 Cu at 2.68 Å [cuboctahedron]", "Cu2": "8 Zn (4 at 2.56 and 4 at 2.57 Å) and 4 Cu at 2.68 Å [cuboctahedron]", "Zn1": "8 Cu at 2.57 Å and 4 Zn at 2.68 Å [cuboctahedron]", "Zn2": "4 Cu at 2.57 Å, 4 Zn at 2.68 Å and 4 V at 2.73 Å [cuboctahedron]", "Zn3": "8 Cu at 2.56 Å and 4 Zn at 2.68 Å [cuboctahedron]"}, "shortest_distances_of_other_pairs_Å": {"V–Cu": 3.69}, "lowest_mixture_of_other_formulas": [{"formula": "Cu5Zn8", "space_group": "I-43m", "share_of_atoms": 0.445, "formation_energy_eV_per_atom": -0.126, "structure_is_from": "the Materials Project"}, {"formula": "Cu3Zn", "space_group": "I4/mmm", "share_of_atoms": 0.305, "formation_energy_eV_per_atom": -0.076, "structure_is_by_analogy": true}, {"formula": "V2Zn3", "space_group": "I4/mmm", "share_of_atoms": 0.25, "formation_energy_eV_per_atom": -0.134, "structure_is_from": "Alexandria"}], "energy_above_that_mixture_meV_per_atom": 5}, "structure": {"cell": {"a": 2.681, "c": 17.712}, "sites": [["V", "1a", 0, 0, 0], ["Cu", "2g", 0, 0, 0.2083], ["Cu", "2g", 0, 0, 0.4023], ["Zn", "1d", 0.5, 0.5, 0.5], ["Zn", "2h", 0.5, 0.5, 0.1106], ["Zn", "2h", 0.5, 0.5, 0.3051]], "relaxed_in": "r²SCAN", "before_relaxation": {"source": "a calculated one from the Alexandria database", "space_group": "P4/mmm", "cell": {"a": 2.679, "c": 18.323}, "sites": [["V", "1a", 0, 0, 0], ["Cu", "2g", 0, 0, 0.2044], ["Cu", "2g", 0, 0, 0.4014], ["Zn", "1d", 0.5, 0.5, 0.5], ["Zn", "2h", 0.5, 0.5, 0.106], ["Zn", "2h", 0.5, 0.5, 0.3024]]}}, "notes_on_the_results": {"notes": ["The hull is built from a list of measured and predicted phases of these elements, in the same method. Most of those were relaxed by a learned potential and then loosely by DFT, which in a few left the potential's cell as it was. Where a further search of such a phase's structure and magnetic order ended lower and lowers the hull, that result counts.", "Only some starts reach its moments, and DFT often gives such a metal moments that the real one lacks, so this one's may not be real."]}, "run_times": {"relaxation_and_ground_state": ["The learned potential PET-OMat, first guess at the structure, which DFT may not use (10 atoms): 9 s on 4 vCPUs (AMD EPYC).", "r²SCAN single point, 12 runs: from 9 s (10 atoms, 242 k-points, light settings) to 35 s (20 atoms, 128 k-points, spin-polarised, light settings) on 4 vCPUs (AMD EPYC), summing to 3.4 min.", "r²SCAN single point, 4 runs (20 atoms, spin-polarised): from 17 s (169 k-points, light settings) to 28 s (128 k-points, light settings) on 16 vCPUs (AMD EPYC), summing to 86 s.", "r²SCAN relaxation, 6 runs: from 12 s (10 atoms, 676 k-points, 6 steps) to 61 s (20 atoms, 507 k-points, spin-polarised, 8 steps) on 16 vCPUs (AMD EPYC), summing to 2.5 min.", "r²SCAN single point with band energies (20 atoms, 507 k-points, bands at 111 k-points, spin-polarised): 47 s on 16 vCPUs (AMD EPYC).", "Together these used 90 vCPU-minutes."]}}